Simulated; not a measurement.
{"formula": "In3Sn2Bi2", "space_group": "Immm", "property": "plasma frequency and Fermi velocity", "method": {"name": "r²SCAN+rVV10", "program": "The DFT code and BoltzTraP2 26.3.1", "known_error": "In our tests on 28 metals, its plasma frequencies missed the measured ones by 13% in the median and were mostly too high, most of all in the magnets Fe and FeSn, at 1.7 and 2.6 times the measured."}, "notes": ["BoltzTraP2 interpolated the bands from 1163 irreducible k-points. The sums over the Fermi surface are at 300 K, without spin–orbit coupling. The plasma frequency is Drude's, unscreened. All electrons are taken to have one mean free path λ, which isn't calculated. Correlations that make electrons heavier are left out."], "structure": {"cell": {"a": 3.278, "b": 5.383, "c": 22.522}, "sites": [["In", "2a", 0, 0, 0], ["In", "4j", 0.5, 0, 0.2934], ["Sn", "4i", 0, 0, 0.4327], ["Bi", "4j", 0.5, 0, 0.1476]], "relaxed_in": "r²SCAN+rVV10", "starting_structure": "a calculated one from the Alexandria database"}, "values": {"plasma_frequency_eV": 7.52, "rms_fermi_velocity_1e5_m_per_s": 11.1, "resistivity_times_mean_free_path_1e-16_ohm_m2": 10.4, "lowest_plasma_frequency_eV": 6.94, "highest_plasma_frequency_eV": 7.86, "resistivity_times_mean_free_path_along_best_axis_1e-16_ohm_m2": 9.4, "resistivity_times_mean_free_path_along_worst_axis_1e-16_ohm_m2": 12.7}, "ground_state": {"method": "r²SCAN+rVV10", "program": "dft", "energy_above_hull_meV_per_atom": 111, "magnetic_order": "none"}, "notes_on_the_results": {"notes": ["The plasma frequency is 7.86 eV along b, 7.73 along a and 6.94 along c, with a root mean square of 7.52. On their own k-mesh, these sums have 0.50 states per eV and atom at the Fermi level.", "The resistivity times λ is 9.40 × 10⁻¹⁶ Ω m² along a, 9.78 along b and 12.7 along c, with a harmonic mean of 10.4."]}, "run_times": {"this_property": ["r²SCAN+rVV10 single point with band energies, 7 runs (7 atoms, 240 k-points): from 8 s (bands at 80 k-points) to 25 s (bands at 1,163 k-points) on 16 vCPUs (AMD EPYC), summing to 1.9 min.", "BoltzTraP2, band interpolation and Boltzmann transport, 4 runs (7 atoms): from 14 s (7 bands, 80 irreducible k-points) to 21 s (9 bands, 1,163 irreducible k-points) on 4 vCPUs (Intel Xeon), summing to 65 s.", "Together these used 34 vCPU-minutes."]}}